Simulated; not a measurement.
{"material": "amorphous SiO₂/largely crystalline HfO₂ with an oxide layer of 50% Sn and 50% Ti, at 10.9×10¹⁴ cations/cm²", "family": "thinner and thicker dipole layers between amorphous silica and largely crystalline hafnia", "design": {"dopant": "Ti", "codopant": "Sn", "share": 50, "cations": 12}, "added_cations_1e14_per_cm2": {"Sn": 5.44, "Ti": 5.44}, "method": "Learned potentials made this structure. NEP89 quenched the two films, and PET-MAD relaxed them, and then, with every mass set to 25 u, melted the middle of the stack at 5000 K, held it at 3200 K for 4.5 ps, cooled it to 1400 K in 9 ps and then to 100 K, and relaxed it. r²SCAN at 500 eV (PAW, Γ point, dipole correction) then relaxed it for up to 12 steps, towards 0.12 eV/Å. Atoms tagged 0 stayed where the potentials put them, and those tagged 2 moved as one body. The undoped stacks' and crystalline oxides' values were calculated beforehand in the DFT code, with the same PAW files. A threshold shift is the vacuum step of a blank, which is the same stack with a layer of HfO₂, less this stack's. The blank's layer has as many cations as this one. What HSE06 adds to the blank is taken from a blank with eight. No cell was tested for whether bonds still join the silica to the hafnia.", "check_against_measurements": "At this dose the method failed its check. With La, Al and Y, mean shifts from the blank were 0.37 V off, where predicting no shift gives 0.29, though the three came out in the measured order. From the stack with no layer, which wasn't the check's zero, they were 0.20 V off. The measured values were interpolated or scaled from other doses, and the other elements and quantities are unchecked at this one. No measured shift was compared for Sn. Measured with Ti alone, in other stacks: about +0.25 V for 1 nm of its oxide (Maeng et al., Applied Physics Letters 96, 082905, 2010).", "limits": "There is no silicon channel, gate metal or fixed charge, and the layer was put at the interface by hand. The potentials have no explicit long-range electrostatics. PET-MAD's energies favour large dipoles more than r²SCAN's do, so it probably exaggerates differences between layers. The slab's free faces can set its gap. The melt's height is fixed by an assumed volume for each oxide, which the added thickness mostly repeats.", "note": "This is one small glass. Its step scatters from glass to glass by 0.6 to 1.2 V, depending on the layer, so only the mean of many is a prediction. A state's shares are as the DFT code divides it among the atoms, and another division would give other shares.", "zero_of_the_shifts": "The blank only adds HfO₂ to HfO₂, which should shift nothing, yet its vacuum step lies 0.41 ± 0.05 V from that of the stack with no layer, for an unknown cause. So the zero of these shifts is unsure by about that much, and those from the blank were mostly more negative than the measured ones. This layer's mean shift is negative from the blank and positive from the stack with no layer, so the calculation doesn't show which way it moves a threshold.", "threshold_shift_of_all_cells_V": {"mean": -0.137, "standard_error": 0.065, "cells": 120, "mean_from_the_stack_with_no_layer": 0.294}, "r2SCAN": {"vacuum_step_hafnia_less_silica_eV": -2.394, "slab_gap_eV": 2.857, "highest_filled_state_shares": {"Si": 0.01, "O": 0.94, "Hf": 0.02, "Ti": 0.02, "Sn": 0.01}, "lowest_empty_state_shares": {"Si": 0.0, "O": 0.33, "Hf": 0.02, "Ti": 0.47, "Sn": 0.18}, "threshold_shift_V": 0.459, "largest_force_left_eV_per_angstrom": 0.099, "dopants": {"Sn": {"effective_coordination_number": 4.74, "oxygen_bond_angstrom": 2.008, "share_of_its_oxygens_on_Si": 0.36, "share_of_its_oxygens_on_Hf": 0.32}, "Ti": {"effective_coordination_number": 4.15, "oxygen_bond_angstrom": 1.875, "share_of_its_oxygens_on_Si": 0.25, "share_of_its_oxygens_on_Hf": 0.5}}, "Si_O_Si_bridges": 41, "oxygens_on_one_Si": 14, "O_O_bonds": 0}, "structure_from_the_learned_potentials": {"cell_angstrom": [10.5, 10.5, 30.0], "elements": "Si O Si Si Si O O Si O O Si O O O O O Si O Si O O O O Si O Si Si O O O O Si O O O Si Si Si O O O Si Si Si Si O Si O O O O O O Si O O Si O O O O O O O O O Si O O Si O O Hf Hf O O O O Hf O Hf O O O O O O O Hf O O O O Hf Hf O O O Hf Hf O O Hf Hf O O O Hf O O O O O O O Hf Hf O Hf O O O O O O O O Hf O Hf O Hf Hf O O Hf O Hf O Hf O Hf Hf O O Ti Ti O O Ti O O O O Ti Sn O O O O O O O O Sn O O O O Ti O O O O Sn O Ti Sn Sn Sn", "tags": "000101000001100001110101011000110100001110110110101011000011010011101011212221211122111211212222122122212211221122212211112211121211211221221111111111111111111111111111111111111111", "positions_angstrom": [[4.517, 4.554, 6.025], [3.075, 4.313, 6.718], [4.161, 9.939, 6.042], [9.137, 6.939, 12.637], [8.043, 7.101, 6.108], [4.206, 0.889, 10.086], [4.951, 3.144, 5.369], [3.866, 0.668, 8.523], [1.1, 3.578, 8.385], [8.564, 9.489, 8.474], [5.426, 1.963, 6.386], [8.008, 9.664, 11.123], [8.644, 2.926, 12.981], [9.339, 2.092, 8.113], [1.422, 2.11, 6.278], [8.844, 5.83, 5.511], [1.598, 0.598, 6.859], [3.698, 10.081, 13.995], [4.662, 8.782, 13.724], [10.317, 8.451, 10.193], [9.036, 8.365, 6.17], [4.111, 3.56, 10.424], [6.899, 2.22, 6.951], [9.764, 5.579, 15.192], [2.257, 0.732, 8.337], [5.202, 4.79, 10.639], [9.227, 9.674, 10.007], [7.51, 6.721, 7.605], [4.508, 1.939, 7.74], [8.569, 0.456, 6.216], [4.519, 5.93, 11.548], [0.836, 0.76, 11.458], [5.689, 4.797, 7.132], [2.007, 1.847, 11.1], [2.621, 10.382, 5.823], [6.006, 6.187, 7.904], [9.541, 4.578, 6.227], [8.461, 1.982, 6.732], [5.687, 9.098, 12.475], [5.711, 5.751, 9.414], [10.143, 0.512, 10.337], [9.264, 9.726, 7.006], [3.639, 2.108, 11.049], [3.187, 6.507, 12.231], [1.624, 3.633, 6.832], [2.663, 2.303, 15.003], [9.976, 2.385, 13.735], [5.227, 0.574, 5.571], [7.964, 7.938, 13.085], [0.638, 4.596, 5.968], [2.188, 7.292, 11.176], [5.017, 7.252, 7.183], [5.236, 1.298, 15.633], [7.299, 9.327, 12.573], [9.304, 4.631, 7.86], [4.519, 5.859, 5.034], [5.155, 7.275, 5.557], [0.322, 10.137, 7.051], [1.51, 9.787, 11.686], [5.567, 8.502, 15.044], [6.736, 7.377, 5.173], [2.397, 5.254, 12.842], [4.384, 8.617, 5.136], [4.37, 9.854, 7.682], [3.666, 7.567, 13.363], [9.71, 3.525, 10.3], [0.933, 8.296, 11.393], [8.979, 3.137, 5.71], [4.352, 4.567, 15.13], [10.008, 3.449, 8.745], [1.917, 10.273, 19.369], [8.776, 6.145, 11.276], [3.698, 2.948, 23.446], [1.98, 6.426, 20.826], [8.942, 1.537, 22.96], [3.701, 1.576, 24.92], [1.951, 4.066, 23.143], [7.21, 8.892, 17.254], [0.2, 2.951, 23.441], [8.804, 5.215, 19.075], [5.42, 6.535, 20.799], [5.377, 5.046, 19.225], [5.447, 1.537, 22.96], [3.696, 6.836, 24.891], [3.669, 2.605, 21.319], [0.177, 7.953, 21.276], [8.769, 2.645, 19.211], [1.954, 9.322, 23.132], [3.602, 9.083, 19.436], [9.068, 4.322, 15.959], [7.199, 4.396, 24.964], [0.125, 5.456, 20.925], [3.696, 4.394, 24.966], [0.202, 8.206, 23.412], [5.447, 5.544, 24.53], [8.947, 4.063, 23.149], [5.751, 0.129, 19.022], [3.705, 9.632, 24.95], [8.952, 0.281, 24.538], [0.23, 9.222, 19.717], [5.447, 4.064, 23.154], [0.201, 4.396, 24.959], [7.202, 8.202, 23.416], [5.797, 1.643, 17.509], [0.198, 6.836, 24.884], [5.444, 6.791, 22.938], [7.154, 5.379, 21.056], [8.859, 6.473, 20.904], [5.456, 9.32, 23.135], [1.951, 6.796, 22.934], [3.824, 6.236, 17.275], [8.766, 7.778, 19.375], [7.196, 1.578, 24.921], [0.203, 9.633, 24.95], [0.201, 1.577, 24.911], [0.119, 3.952, 19.459], [3.703, 8.203, 23.413], [7.196, 6.836, 24.892], [7.149, 3.939, 19.559], [0.34, 0.321, 21.11], [9.166, 5.699, 13.696], [3.736, 5.36, 21.119], [8.943, 6.792, 22.934], [7.206, 9.633, 24.955], [7.154, 7.949, 21.273], [3.751, 7.894, 21.227], [2.022, 4.859, 19.385], [1.95, 5.544, 24.522], [9.018, 10.331, 19.417], [7.196, 2.95, 23.447], [0.075, 2.819, 21.157], [7.234, 9.25, 19.566], [8.949, 5.544, 24.524], [2.062, 2.351, 19.295], [7.255, 2.698, 21.305], [5.454, 0.282, 24.539], [1.955, 1.539, 22.958], [3.734, 3.809, 19.707], [8.951, 9.321, 23.132], [1.954, 0.282, 24.536], [3.741, 0.143, 20.882], [8.981, 1.356, 20.828], [5.512, 1.19, 20.925], [2.02, 7.732, 19.291], [9.781, 9.534, 15.132], [4.045, 1.32, 14.268], [2.047, 1.144, 20.776], [7.712, 1.08, 16.872], [7.217, 0.12, 21.122], [5.054, 4.789, 16.724], [10.366, 8.598, 17.762], [7.501, 10.411, 13.783], [4.045, 2.954, 17.602], [6.793, 3.432, 17.401], [9.371, 6.904, 17.769], [2.275, 4.316, 14.531], [0.127, 2.831, 17.576], [1.823, 0.453, 16.765], [9.5, 1.829, 15.224], [2.12, 4.344, 16.585], [0.365, 5.962, 17.937], [4.23, 1.998, 12.568], [5.546, 7.892, 19.241], [4.05, 9.181, 17.53], [0.869, 9.386, 16.21], [0.494, 3.593, 13.975], [6.295, 6.105, 16.682], [2.073, 7.871, 16.151], [0.058, 7.714, 12.64], [8.94, 2.7, 16.734], [0.868, 5.856, 15.235], [6.504, 4.078, 11.268], [5.542, 2.554, 19.486], [9.097, 6.857, 16.014], [2.094, 2.358, 17.083], [0.155, 1.193, 12.864], [1.963, 6.259, 16.961], [5.379, 7.856, 16.943], [8.412, 4.238, 11.577], [7.941, 9.976, 15.66]]}, "structure_after_r2SCAN": {"cell_angstrom": [10.5, 10.5, 30.0], "elements": "Si O Si Si Si O O Si O O Si O O O O O Si O Si O O O O Si O Si Si O O O O Si O O O Si Si Si O O O Si Si Si Si O Si O O O O O O Si O O Si O O O O O O O O O Si O O Si O O Hf Hf O O O O Hf O Hf O O O O O O O Hf O O O O Hf Hf O O O Hf Hf O O Hf Hf O O O Hf O O O O O O O Hf Hf O Hf O O O O O O O O Hf O Hf O Hf Hf O O Hf O Hf O Hf O Hf Hf O O Ti Ti O O Ti O O O O Ti Sn O O O O O O O O Sn O O O O Ti O O O O Sn O Ti Sn Sn Sn", "tags": "000101000001100001110101011000110100001110110110101011000011010011101011212221211122111211212222122122212211221122212211112211121211211221221111111111111111111111111111111111111111", "positions_angstrom": [[4.517, 4.554, 6.025], [3.075, 4.313, 6.718], [4.161, 9.939, 6.042], [9.064, 6.923, 12.5], [8.043, 7.101, 6.108], [4.201, 0.892, 10.087], [4.951, 3.144, 5.369], [3.866, 0.668, 8.523], [1.1, 3.578, 8.385], [8.564, 9.489, 8.474], [5.426, 1.963, 6.386], [8.0, 9.688, 11.057], [8.541, 2.875, 12.892], [9.339, 2.092, 8.113], [1.422, 2.11, 6.278], [8.844, 5.83, 5.511], [1.598, 0.598, 6.859], [3.649, 10.089, 13.846], [4.619, 8.792, 13.579], [10.297, 8.448, 10.136], [9.036, 8.365, 6.17], [4.048, 3.579, 10.353], [6.899, 2.22, 6.951], [9.675, 5.569, 15.031], [2.257, 0.732, 8.337], [5.165, 4.779, 10.594], [9.228, 9.684, 9.966], [7.51, 6.721, 7.605], [4.508, 1.939, 7.74], [8.569, 0.456, 6.216], [4.499, 5.905, 11.531], [0.819, 0.74, 11.407], [5.689, 4.797, 7.132], [1.988, 1.835, 11.081], [2.621, 10.382, 5.823], [6.006, 6.187, 7.904], [9.541, 4.578, 6.227], [8.461, 1.982, 6.732], [5.644, 9.09, 12.331], [5.692, 5.768, 9.41], [10.153, 0.511, 10.274], [9.264, 9.726, 7.006], [3.61, 2.13, 10.989], [3.148, 6.508, 12.136], [1.624, 3.633, 6.832], [2.558, 2.297, 14.845], [9.894, 2.36, 13.613], [5.227, 0.574, 5.571], [7.925, 7.947, 12.984], [0.638, 4.596, 5.968], [2.182, 7.308, 11.072], [5.017, 7.252, 7.183], [5.186, 1.311, 15.477], [7.255, 9.33, 12.463], [9.304, 4.631, 7.86], [4.519, 5.859, 5.034], [5.155, 7.275, 5.557], [0.322, 10.137, 7.051], [1.467, 9.762, 11.672], [5.542, 8.534, 14.89], [6.736, 7.377, 5.173], [2.301, 5.273, 12.705], [4.384, 8.617, 5.136], [4.37, 9.854, 7.682], [3.62, 7.566, 13.273], [9.709, 3.53, 10.307], [0.907, 8.275, 11.324], [8.979, 3.137, 5.71], [4.26, 4.566, 14.922], [10.008, 3.449, 8.745], [1.89, 10.29, 19.189], [8.67, 6.136, 11.148], [3.656, 2.97, 23.236], [1.929, 6.447, 20.617], [8.9, 1.559, 22.751], [3.658, 1.597, 24.711], [1.909, 4.088, 22.934], [7.188, 8.857, 17.092], [0.158, 2.973, 23.232], [8.751, 5.245, 18.891], [5.371, 6.548, 20.593], [5.325, 5.069, 19.022], [5.405, 1.559, 22.75], [3.654, 6.857, 24.682], [3.626, 2.623, 21.12], [0.142, 7.989, 21.067], [8.708, 2.659, 18.996], [1.911, 9.344, 22.922], [3.566, 9.104, 19.242], [9.021, 4.319, 15.836], [7.157, 4.418, 24.755], [0.07, 5.496, 20.725], [3.653, 4.415, 24.757], [0.16, 8.227, 23.203], [5.405, 5.566, 24.32], [8.905, 4.085, 22.94], [5.686, 0.136, 18.838], [3.663, 9.653, 24.741], [8.91, 0.303, 24.328], [0.191, 9.256, 19.508], [5.405, 4.085, 22.945], [0.159, 4.418, 24.749], [7.16, 8.224, 23.207], [5.746, 1.661, 17.33], [0.156, 6.857, 24.674], [5.402, 6.812, 22.728], [7.101, 5.398, 20.858], [8.8, 6.499, 20.703], [5.414, 9.342, 22.925], [1.909, 6.817, 22.724], [3.754, 6.249, 17.067], [8.745, 7.82, 19.187], [7.154, 1.599, 24.712], [0.161, 9.655, 24.741], [0.159, 1.598, 24.702], [0.05, 3.998, 19.271], [3.661, 8.225, 23.204], [7.154, 6.858, 24.683], [7.092, 3.962, 19.358], [0.296, 0.353, 20.895], [9.049, 5.659, 13.544], [3.687, 5.378, 20.915], [8.901, 6.814, 22.725], [7.163, 9.654, 24.746], [7.112, 7.969, 21.064], [3.717, 7.915, 21.015], [1.956, 4.866, 19.204], [1.908, 5.566, 24.313], [8.975, 10.359, 19.215], [7.154, 2.971, 23.238], [0.008, 2.856, 20.952], [7.195, 9.272, 19.368], [8.906, 5.565, 24.315], [2.056, 2.348, 19.099], [7.207, 2.717, 21.095], [5.412, 0.303, 24.329], [1.913, 1.561, 22.749], [3.684, 3.833, 19.511], [8.909, 9.342, 22.923], [1.912, 0.303, 24.327], [3.713, 0.153, 20.702], [8.936, 1.378, 20.62], [5.471, 1.212, 20.725], [1.986, 7.744, 19.08], [9.714, 9.539, 14.932], [3.977, 1.329, 14.142], [2.026, 1.154, 20.582], [7.655, 1.056, 16.732], [7.177, 0.14, 20.92], [4.96, 4.813, 16.509], [10.329, 8.642, 17.54], [7.423, 10.428, 13.665], [3.993, 2.984, 17.402], [6.752, 3.43, 17.227], [9.32, 6.954, 17.577], [2.169, 4.299, 14.354], [0.092, 2.848, 17.419], [1.709, 0.478, 16.616], [9.455, 1.821, 15.118], [2.045, 4.363, 16.401], [0.31, 6.007, 17.742], [4.225, 2.07, 12.499], [5.512, 7.891, 19.029], [4.0, 9.187, 17.333], [0.83, 9.408, 15.965], [0.393, 3.596, 13.8], [6.226, 6.104, 16.472], [2.021, 7.887, 15.917], [0.018, 7.636, 12.539], [8.88, 2.694, 16.61], [0.775, 5.864, 15.05], [6.453, 4.029, 11.213], [5.482, 2.579, 19.295], [9.004, 6.86, 15.831], [2.04, 2.38, 16.911], [0.106, 1.159, 12.8], [1.889, 6.281, 16.742], [5.326, 7.852, 16.764], [8.353, 4.228, 11.517], [7.888, 9.963, 15.512]]}, "run_times": ["melt and quench of 2 cells with the learned potential PET-MAD, 64 runs (180 atoms): 2,502 to 6,397 s each on 4 vCPUs (AMD EPYC, Intel Xeon).", "r²SCAN relaxation, 127 runs (180 atoms): 124 to 801 s each on 16 vCPUs (AMD EPYC, Intel Xeon).", "HSE06 single point, 4 runs (180 atoms): 538 to 1,555 s each on 16 vCPUs (AMD EPYC, Intel Xeon)."]}